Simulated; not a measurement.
{"formula": "TiZn2Si", "space_group": "P4/mmm", "property": "plasma frequency and Fermi velocity", "method": {"name": "r²SCAN", "program": "The DFT code and BoltzTraP2 26.3.1", "known_error": "In our tests on 28 metals, its plasma frequencies missed the measured ones by 13% in the median and were mostly too high, most of all in the magnets Fe and FeSn, at 1.7 and 2.6 times the measured."}, "notes": ["BoltzTraP2 interpolated the bands from 330 irreducible k-points. The sums over the Fermi surface are at 300 K, without spin–orbit coupling. The plasma frequency is Drude's, unscreened. All electrons are taken to have one mean free path λ, which isn't calculated. Correlations that make electrons heavier are left out."], "structure": {"cell": {"a": 3.76, "c": 3.966}, "sites": [["Ti", "1a", 0, 0, 0], ["Zn", "2e", 0, 0.5, 0.5], ["Si", "1c", 0.5, 0.5, 0]], "relaxed_in": "r²SCAN", "starting_structure": "a calculated one from the Alexandria database"}, "values": {"plasma_frequency_eV": 5.22, "rms_fermi_velocity_1e5_m_per_s": 7.56, "resistivity_times_mean_free_path_1e-16_ohm_m2": 14.6, "lowest_plasma_frequency_eV": 4.47, "highest_plasma_frequency_eV": 5.56, "resistivity_times_mean_free_path_along_best_axis_1e-16_ohm_m2": 13.1, "resistivity_times_mean_free_path_along_worst_axis_1e-16_ohm_m2": 18.8}, "ground_state": {"method": "r²SCAN", "program": "dft", "energy_above_hull_meV_per_atom": 67, "magnetic_order": "none"}, "notes_on_the_results": {"notes": ["The plasma frequency is 5.56 eV in the ab plane and 4.47 along c, with a root mean square of 5.22. On their own k-mesh, these sums have 0.26 states per eV and atom at the Fermi level.", "The resistivity times λ is 13.1 × 10⁻¹⁶ Ω m² in the ab plane and 18.8 along c, with a harmonic mean of 14.6."]}, "run_times": {"this_property": ["r²SCAN single point with band energies, 3 runs (4 atoms, 768 k-points): from 8 s (bands at 135 k-points) to 10 s (bands at 320 k-points) on 4 vCPUs (AMD EPYC), summing to 28 s.", "BoltzTraP2, band interpolation and Boltzmann transport, 2 runs (4 atoms, 2 bands): 6 s (135 irreducible k-points) and 8 s (330 irreducible k-points) on 4 vCPUs (AMD EPYC).", "Together these used 2.8 vCPU-minutes."]}}